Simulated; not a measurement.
{"formula": "Na2NiOsO6", "space_group": "P2_1/c", "property": "Bader charges", "method": {"name": "r²SCAN+U (U = 2.4 eV on Ni), with Bader's analysis of the density", "program": "our DFT code", "known_error": "In our tests on over 100 crystals, our DFT code's and VASP's mean charges of an element differed by 0.01 e in the median, and by about 0.3 e at most, in perchlorates, where our DFT code's match a calculation with all the electrons."}, "notes": ["A Bader charge is not an oxidation state: in a salt it's usually smaller, and in an alloy it also counts how the atoms share the space.", "Our own script averages the atoms' charges, and gives any maximum of the density on a bond between two like atoms of a non-metal or metalloid to those atoms.", "The values leave out spin–orbit coupling.", "The remaining notes are on the crystal's structure and ground state.", "In our tests on oxides of divalent Mn or Ni, the gap in r²SCAN with a U was mostly too narrow, by up to 1.8 eV.", "With spin–orbit coupling a gap in r²SCAN+U is usually too narrow, so it needn't be nearer the real one than the gap without.", "r²SCAN+U can choose the wrong magnetic order, or give one to a crystal that really has none."], "caution": "The crystal's structure or ground state is in some doubt; see the notes after the results.", "values": {"mean_charges_e": {"Na": 0.89, "Ni": 1.45, "Os": 2.96, "O": -1.03}, "mean_basin_volumes_Å3": {"Na": 7.6, "Ni": 8.4, "Os": 8.8, "O": 12.6}}, "structure": {"cell": {"a": 5.304, "b": 5.389, "c": 9.231, "beta": 125.03}, "sites": [["Na", "4e", 0.2405, 0.0409, 0.7493], ["Ni", "2a", 0, 0, 0], ["Os", "2d", 0.5, 0, 0.5], ["O", "4e", 0.1817, 0.1962, 0.4621], ["O", "4e", 0.2671, 0.72, 0.46], ["O", "4e", 0.3385, 0.0163, 0.2621]], "relaxed_in": "r²SCAN+U (U = 2.4 eV on Ni)", "starting_structure": "a calculated one from the Open Quantum Materials Database"}, "ground_state": {"method": "r²SCAN+U", "program": "our DFT code", "energy_above_hull_meV_per_atom": 8, "magnetic_order": "antiferromagnetic"}, "notes_on_the_results": {"notes": ["The remaining notes are on the crystal's structure and ground state.", "The ground state's band edges weren't searched for again with spin–orbit coupling, so its gap with that may be too wide."]}, "run_times": {"this_property": ["Our DFT code, r²SCAN+U single point with Bader charges (40 atoms, 96 k-points, spin-polarised): 2.4 min on 16 vCPUs (Intel Xeon)."]}}